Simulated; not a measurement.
{"formula": "Ti8Ge2Sb", "space_group": "C2/m", "property": "Bader charges", "method": {"name": "r²SCAN, with Bader's analysis of the density", "program": "our DFT code", "known_error": "In our tests on over 100 crystals, our DFT code's and VASP's mean charges of an element differed by 0.01 e in the median, and by about 0.3 e at most, in perchlorates, where our DFT code's match a calculation with all the electrons."}, "notes": ["Sites are numbered by element in the order of the structure's list, and are given only where an element's atoms differ by 0.05 e or more.", "A Bader charge is not an oxidation state: in a salt it's usually smaller, and in an alloy it also counts how the atoms share the space.", "Our own script averages the atoms' charges, and gives any maximum of the density on a bond between two like atoms of a non-metal or metalloid to those atoms.", "Electrons between the atoms, as in an electride, count as an atom's unless the density has a maximum there.", "The values leave out spin–orbit coupling.", "The remaining notes are on the crystal's structure and ground state.", "r²SCAN can give a metal moments that are too large, or that the real one lacks, and can choose the wrong order."], "values": {"mean_charges_e": {"Ti": 0.66, "Ge": -1.8, "Sb": -1.67}, "charges_of_unlike_sites_e": {"Ti1": 0.63, "Ti2": 0.67, "Ti3": 0.76, "Ti4": 0.57}, "mean_basin_volumes_Å3": {"Ti": 13.8, "Ge": 23.6, "Sb": 28.3}}, "structure": {"cell": {"a": 13.959, "b": 4.365, "c": 6.948, "beta": 118.75}, "sites": [["Ti", "4i", 0.0931, 0, 0.454], ["Ti", "4i", 0.1802, 0, 0.9053], ["Ti", "4i", 0.3365, 0, 0.7633], ["Ti", "4i", 0.4681, 0, 0.256], ["Ge", "4i", 0.3012, 0, 0.3439], ["Sb", "2a", 0, 0, 0]], "relaxed_in": "r²SCAN", "starting_structure": "a calculated one from the Alexandria database"}, "ground_state": {"method": "r²SCAN", "program": "our DFT code", "energy_above_hull_meV_per_atom": 76, "magnetic_order": "antiferromagnetic"}, "run_times": {"this_property": ["Our DFT code, r²SCAN single point with Bader charges (22 atoms, 240 k-points, spin-polarised): 2.0 min on 16 vCPUs (AMD EPYC)."]}}